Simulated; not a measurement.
{"property": "binding energies and charge levels of a defect pair", "host": "silicon", "formula": "Si", "space_group": "Fd-3m", "defect": "Te on a site of Si next to an interstitial C", "symbol": "Te_Si–C_i", "method": "The defects' values and the gaps are calculated by DFT, and not measured. The main ones are the hybrid HSE06's, with r²SCAN's beside them where those were obtained. The program is the DFT code, a plane-wave PAW code, at 420 eV, with one mean-value k-point in each supercell. In every functional the cell is held at r²SCAN's lattice, and the host's sites and the distances between them are r²SCAN's. At each charge r²SCAN relaxed many starts in the small cell (sites, bonds made or broken, spins and random moves), and the best of those in the main cell. HSE06 then relaxed the best few at the charges that might be stable, with further starts where a carrier might settle on one atom. In the main cell the lowest states' energies add r²SCAN's change from that k-point to a 2×2×2 mesh. Charged cells have Kumagai and Oba's correction (Phys. Rev. B 89, 195205), by our own code, with the static permittivity. Band edges are the perfect crystal's in the same functional, a hybrid's from a coarse mesh plus r²SCAN's change to a fine one, and they aren't shifted to the measured gap. As a check of the size, r²SCAN's lowest structures were relaxed again in the large cell. There is no spin–orbit coupling, dispersion term or vibrational energy. Each run's spin is collinear and fixed. Open shells with no net spin were tried only on dangling bonds in a covalent crystal, or where some moments had turned over by themselves. Holes on separate anions were mostly tried only with parallel spins, so their net spin is undecided.", "known_error": "Against 60 measured levels of pairs, most of them in Si and none a deep one in an oxide, this method's HSE06 missed by 0.09 eV on average and by at most 0.42, so close levels or spins may be in the wrong order, and 14 of the 60 came out metastable or at or beyond a band's edge. Against 18 measured binding energies HSE06 missed by 0.21 eV on average and by at most 0.74, nearly always binding too strongly. Other functionals' values weren't checked against measurements. Levels in wide-gap oxides and nitrides are probably less sure, since they move with the share of exact exchange. The large cell moved about 95% of r²SCAN's levels and bindings by 0.09 eV or less, though it tends to move a layered host's further. Searching 61 defects again, with three times the random moves, found a lower state in HSE06 for 5 of them, by 0.2 to 0.5 eV, and at 7 of 183 stable charges.", "definitions": "The two parts are nearest neighbours of their kinds of site, and an interstitial lies beside its partner or on an atom beside it. A binding energy is the separate parts' energy less the pair's, so it's positive where they attract. At a fixed charge the parts share it in the cheapest way that their counted states allow, which may leave a hole (h⁺) or an electron (e⁻) to the crystal. At a given Fermi level each has its own stable charge, and electrons come and go at that level. A neutral defect is the lowest of its neutral state and its charged ones with their carriers given to the crystal, at the band's edge or self-trapped. Each charge has the lowest sites, shape and spin that were found for it, so a level may join states on unlike sites. Levels are thermodynamic. Stable charges, structures and unlabelled values are HSE06's. A level at or just beyond an edge is of a localised state, and may lie inside the real gap, above all where HSE06's is too narrow. Another functional's values are for the same charges, from its own valence band, and may lie outside its own gap. They're left out where no such state was obtained in it, or its lowest isn't counted. A state isn't counted if a carrier has over 30% of its weight spread on the far half of the atoms, so shallow, hydrogen-like levels are missing, and such a donor or acceptor shows as charged across the gap. Nor is one in which the host breaks down at an extreme charge, by joining its anions with more holes than the parts bring or by further atoms leaving their sites, though most that have a milder charge's shape do count, as do most pairs with v_O at +2. Such states weren't searched in full. A state's energy is its cell's less the perfect cell's, with its electrons exchanged at the valence band's top and no reservoir for its atoms. Its nearest atoms are in Å from its middle. An atom's moment is the spin in its share of the cell, which can be a neighbour's dangling bond's. A small v is a vacancy.", "notes_with_values_in_HSE06_unless_they_name_another_method": ["Some of these results are doubtful; see the notes after them."], "band_gap_eV": {"HSE06": 1.14, "r2SCAN": 0.77}, "binding_energies": {"at_fixed_charge": [{"reaction": "Te_Si(+2) + C_i(0) → Te_Si–C_i(+2)", "binding_eV": {"HSE06": 0.87, "r2SCAN": 0.82, "r2SCAN_in_the_large_cell": 0.8}}, {"reaction": "Te_Si(+1) + C_i(0) → Te_Si–C_i(+1)", "binding_eV": {"HSE06": 1.24, "r2SCAN": 1.12, "r2SCAN_in_the_large_cell": 1.1}}, {"reaction": "Te_Si(0) + C_i(0) → Te_Si–C_i(0)", "binding_eV": {"HSE06": 1.65, "r2SCAN": 1.43, "r2SCAN_in_the_large_cell": 1.4}}], "by_fermi_level_in_HSE06": [{"fermi_level": "the valence band's top", "reaction": "Te_Si(+2) + C_i(+1) + e⁻ → Te_Si–C_i(+2)", "binding_eV": {"HSE06": 0.54}}, {"fermi_level": "mid-gap", "reaction": "Te_Si(+2) + C_i(0) + e⁻ → Te_Si–C_i(+1)", "binding_eV": {"HSE06": 1.07}}, {"fermi_level": "the conduction band's bottom", "reaction": "Te_Si(0) + C_i(-1) → Te_Si–C_i(0) + e⁻", "binding_eV": {"HSE06": 1.52}}], "between_neutral_defects_in_HSE06": {"binding_eV": {"HSE06": 1.65}, "with_their_carriers_in_the_crystal": []}}, "stable_charges_in_HSE06": [2, 1, 0], "charge_transition_levels": [{"transition": "(+2/+1)", "above_valence_band_eV": {"HSE06": 0.37, "r2SCAN": 0.1, "r2SCAN_in_the_large_cell": 0.11}, "below_conduction_band_in_HSE06_eV": 0.78}, {"transition": "(+1/0)", "above_valence_band_eV": {"HSE06": 0.6, "r2SCAN": 0.36, "r2SCAN_in_the_large_cell": 0.35}, "below_conduction_band_in_HSE06_eV": 0.55}], "parts_alone": {"Te_Si": {"stable_charges_in_HSE06": [2, 1, 0], "charge_transition_levels": [{"transition": "(+2/+1)", "above_valence_band_eV": {"HSE06": 0.74, "r2SCAN": 0.4, "r2SCAN_in_the_large_cell": 0.4}, "below_conduction_band_in_HSE06_eV": 0.41}, {"transition": "(+1/0)", "above_valence_band_eV": {"HSE06": 1.01, "r2SCAN": 0.68, "r2SCAN_in_the_large_cell": 0.66}, "below_conduction_band_in_HSE06_eV": 0.13}]}, "C_i": {"stable_charges_in_HSE06": [1, 0, -1], "charge_transition_levels": [{"transition": "(+1/0)", "above_valence_band_eV": {"HSE06": 0.33, "r2SCAN": 0.13, "r2SCAN_in_the_large_cell": 0.12}, "below_conduction_band_in_HSE06_eV": 0.82}, {"transition": "(0/-1)", "above_valence_band_eV": {"HSE06": 1.01, "r2SCAN": 0.7, "r2SCAN_in_the_large_cell": 0.69}, "below_conduction_band_in_HSE06_eV": 0.13}]}}, "states": [{"method": "HSE06, with r²SCAN's change to the finer mesh in its energy", "charge": 3, "stable_for_fermi_levels_eV": null, "net_spin_μB": 1, "structure": "One C lies between the sites, with 3 Si at 1.77 to 1.86 Å. One Te lies on a 4-fold site of Si, with 4 Si at 2.62 to 2.84 Å. Those two atoms are 3.90 Å apart. Its largest moments, in μB, are 0.53 on C.", "energy_eV": {"HSE06": -6594.727}, "of_which_Kumagai_Oba_correction_eV": 1.124}, {"method": "HSE06, with r²SCAN's change to the finer mesh in its energy", "charge": 2, "stable_for_fermi_levels_eV": [0.0, 0.37], "net_spin_μB": 0, "structure": "One Te lies on a 4-fold site of Si, with 4 Si at 2.57 to 3.21 Å. One C lies between the sites, with 4 Si at 1.79 to 1.95 Å. Those two atoms are 4.81 Å apart.", "energy_eV": {"HSE06": -6595.465}, "of_which_Kumagai_Oba_correction_eV": 0.536, "nearest_atoms": ["Te -1.40 0.76 1.80", "C 1.40 -0.76 -1.80", "Si 3.16 -0.59 -2.09", "Si 0.42 -0.98 -0.18", "Si 1.03 -1.75 -3.42", "Si 1.12 1.01 -1.03", "Si -2.95 -0.59 3.36", "Si 0.00 2.33 3.30", "Si -2.92 2.33 0.40", "Si -0.20 -3.38 -2.28", "Si -1.53 -1.96 -0.96"], "next_state_found": {"method": "HSE06", "higher_by_eV": {"HSE06": 0.44}, "net_spin_μB": 0, "structure": "One C lies between the sites, with 3 Si at 1.73 to 1.83 Å. One Te lies on a 4-fold site of Si, with 4 Si at 2.62 to 2.88 Å. Those two atoms are 3.90 Å apart."}}, {"method": "HSE06, with r²SCAN's change to the finer mesh in its energy", "charge": 1, "stable_for_fermi_levels_eV": [0.37, 0.6], "net_spin_μB": 1, "structure": "One Si lies between the sites, with 1 C at 1.89 Å and 4 Si at 2.33 to 2.94 Å. One Te lies on a 4-fold site of Si, with 3 Si at 2.59 to 2.60 Å. One C lies between the sites, with 3 Si at 1.81 to 1.89 Å. A 4-fold site of Si is empty, 1.23 Å from the Si, 2.18 Å from the Te and 3.09 Å from the C. Of the host's other atoms, these have drawn apart: Si–Si from 2.36 to 3.20 Å. Its largest moments, in μB, are 0.52 on C.", "energy_eV": {"HSE06": -6595.098}, "of_which_Kumagai_Oba_correction_eV": 0.168, "nearest_atoms": ["Si 0.39 -0.50 -0.38", "Te -1.49 1.27 1.82", "C 1.34 -0.78 -1.99", "Si 2.79 0.30 -1.87", "Si 0.82 -1.58 -3.54", "Si 1.18 -1.38 1.74", "Si 1.24 1.64 -0.73", "Si -1.66 -1.47 -0.94", "Si -3.05 2.83 0.46", "Si -3.07 -0.07 3.38", "Si -0.16 2.84 3.39", "Si -0.46 -3.00 -2.27", "Si 4.00 -1.33 -0.70", "Si 2.56 -2.78 0.50"], "next_state_found": {"method": "HSE06, with r²SCAN's change to the finer mesh in its energy", "higher_by_eV": {"HSE06": 0.16}, "net_spin_μB": 1, "structure": "One Te lies on a 4-fold site of Si, with 4 Si at 2.55 to 3.02 Å. One C lies between the sites, with 3 Si at 1.78 to 1.83 Å. Those two atoms are 4.50 Å apart. Of the host's other atoms, these have drawn apart: Si–Si from 2.36 to 3.32 Å. Its largest moments, in μB, are 0.56 on C."}}, {"method": "HSE06, with r²SCAN's change to the finer mesh in its energy", "charge": 0, "stable_for_fermi_levels_eV": [0.6, 1.14], "net_spin_μB": 0, "structure": "One Si lies between the sites, with 1 C at 1.84 Å and 4 Si at 2.31 to 2.86 Å. One Te lies on a 4-fold site of Si, with 3 Si at 2.59 to 2.60 Å. One C lies between the sites, with 3 Si at 1.79 to 1.84 Å. A 4-fold site of Si is empty, 1.26 Å from the Si, 2.16 Å from the Te and 3.08 Å from the C. Of the host's other atoms, these have drawn apart: Si–Si from 2.36 to 3.15 Å.", "energy_eV": {"HSE06": -6594.5}, "of_which_Kumagai_Oba_correction_eV": 0, "nearest_atoms": ["Si 0.41 -0.48 -0.41", "Te -1.46 1.24 1.83", "C 1.28 -0.74 -2.00", "Si 0.85 -1.60 -3.51", "Si 2.76 0.27 -1.84", "Si 1.17 -1.36 1.76", "Si 1.28 1.64 -0.67", "Si -1.64 -1.48 -0.91", "Si -3.03 2.81 0.49", "Si -3.04 -0.08 3.40", "Si -0.14 2.82 3.41", "Si -0.45 -3.01 -2.24", "Si 4.01 -1.32 -0.70", "Si 2.56 -2.76 0.52"], "next_state_found": {"method": "HSE06, with r²SCAN's change to the finer mesh in its energy", "higher_by_eV": {"HSE06": 0.18}, "net_spin_μB": 0, "structure": "One Te lies on a 4-fold site of Si, with 4 Si at 2.56 to 3.02 Å. One C lies between the sites, with 3 Si at 1.76 to 1.78 Å. Those two atoms are 4.43 Å apart. Of the host's other atoms, these have drawn apart: Si–Si from 2.36 to 3.26 Å."}}, {"method": "HSE06, with r²SCAN's change to the finer mesh in its energy", "charge": -1, "stable_for_fermi_levels_eV": null, "net_spin_μB": 1, "structure": "One Te lies between the sites, with 1 C at 2.02 Å and 5 Si at 2.54 to 3.18 Å. One C lies between the sites, with 2 Si at 1.82 Å and 1 Te at 2.02 Å. A 4-fold site of Si is empty, 1.07 Å from the Te and 1.01 Å from the C. Those two atoms are 2.02 Å apart. Its largest moments, in μB, are 0.13 on Si and 0.13 on Si.", "energy_eV": {"HSE06": -6592.94}, "of_which_Kumagai_Oba_correction_eV": 0.015}, {"method": "HSE06, with r²SCAN's change to the finer mesh in its energy", "charge": -2, "stable_for_fermi_levels_eV": null, "net_spin_μB": 0, "structure": "One Te lies between the sites, with 1 C at 2.03 Å and 6 Si at 2.58 to 3.25 Å. One C lies 0.95 Å from a 4-fold site of Si, with 2 Si at 1.81 to 1.82 Å and 1 Te at 2.03 Å. Those two atoms are 2.03 Å apart.", "energy_eV": {"HSE06": -6591.472}, "of_which_Kumagai_Oba_correction_eV": 0.204}], "search": {"charges_tried": [-2, -1, 0, 1, 2, 3, 4], "r2SCAN_relaxations_in_the_small_cell": 462, "r2SCAN_relaxations_in_the_main_cell": 43, "HSE06_relaxations": 23}, "host_crystal": {"lattice": "relaxed in r²SCAN", "primitive_cell_Å": ["0.0000 2.7221 -2.7221", "-2.7221 -2.7221 0.0000", "0.0000 2.7221 2.7221"], "atoms_Å": ["Si -2.0415 0.6805 -2.0416", "Si -0.6805 2.0416 2.0416"], "static_permittivity_in_r2SCAN_xx_yy_zz": [11.7, 11.7, 11.7], "supercells": {"small": {"atoms": 64, "nearest_image_Å": 10.9}, "main": {"atoms": 216, "nearest_image_Å": 16.3, "matrix": [[-3, -6, -3], [-3, 0, 3], [-3, 0, -3]], "k_point": [0.23, -0.23, -0.25]}, "large": {"atoms": 512, "nearest_image_Å": 21.8}}}, "notes_on_the_results": {"notes_with_values_in_HSE06_unless_they_name_another_method": ["Te_Si–C_i(+1) has more of the host's atoms off their sites than at +2, so its further carriers may be held by the rearranged host as much as by the defect.", "Te_Si–C_i(0) has more of the host's atoms off their sites than at +2, so its further carriers may be held by the rearranged host as much as by the defect."]}, "run_times": ["search of many r²SCAN relaxations, four at a time, in the small cell, 12 runs (64 to 65 atoms): 603 to 1,240 s each on 16 vCPUs (AMD EPYC, Intel Xeon).", "r²SCAN relaxation, in the main cell, 44 runs: 70 to 403 s each on 8 vCPUs (AMD EPYC, Intel Xeon).", "HSE06 band edges, in the primitive cell (2 atoms): 7 s on 32 vCPUs (AMD EPYC).", "r²SCAN band edges, in the primitive cell, 2 runs (2 atoms): 6 to 14 s each on 32 vCPUs (AMD EPYC).", "HSE06 relaxation, in the main cell, 24 runs: 7 to 24 s each on one H100.", "r²SCAN single point, in the main cell on 2×2×2 k-points, 25 runs: 87 to 334 s each on 16 vCPUs (AMD EPYC, Intel Xeon).", "r²SCAN single point, in the main cell, 13 runs: 62 to 162 s each on 8 vCPUs (AMD EPYC).", "r²SCAN relaxation, in the large cell: 113 s on 32 vCPUs (AMD EPYC).", "r²SCAN relaxation, in the large cell, 3 runs: 11 to 18 s each on one H100."]}